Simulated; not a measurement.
{"formula": "Sr2Mn3As2O2", "space_group": "I4/mmm", "property": "magnetic moments under pressure", "method": {"name": "r²SCAN, from cells of slightly less and more volume with the shape and atoms relaxed, at 0 K", "program": "dft", "known_error": "In our tests of r²SCAN on three strongly magnetic metals, the net moment's fall with pressure was within 12% of the measured one in two of them, but three times too small in YFe₂, and in 29 crystals whose d ln m/d ln V was 1 or more, another meta-GGA found no magnetic order in half, and typically differed by a factor of two in the rest."}, "notes": ["r²SCAN can give V, Cr or Mn moments that are too large, or that the real metal lacks, and may then make it far too soft. In one test, on ten metals in which a third or more of the atoms were of those elements and had at least 1 μB, three bulk moduli were 24 to 43% below the measured ones, and the rest within 18%.", "The remaining notes are on the crystal's structure and ground state.", "r²SCAN can give a metal moments that are too large, or that the real one lacks, and can choose the wrong order.", "r²SCAN's large moments on Mn made several metals' volumes over 5% too large in our tests."], "caution": "The crystal's structure or ground state is in some doubt; see the notes after the results.", "values": {"log_moment_slope_with_log_volume": 0.34, "hydrostatic_bulk_modulus_GPa": 66.8}, "structure": {"cell": {"a": 4.113, "c": 18.816}, "sites": [["Sr", "4e", 0, 0, 0.4129], ["Mn", "2a", 0, 0, 0], ["Mn", "4d", 0, 0.5, 0.25], ["As", "4e", 0, 0, 0.1699], ["O", "4c", 0, 0.5, 0]], "relaxed_in": "r²SCAN", "starting_structure": "a calculated one from the Materials Project"}, "ground_state": {"method": "r²SCAN", "program": "dft", "energy_above_hull_meV_per_atom": 0, "magnetic_order": "antiferromagnetic"}, "notes_on_the_results": {"notes": ["With 2% less and more volume (steps of 0.02 in ln V), and the shape and atoms relaxed, in the same magnetic order, the pressure changes by +1.40 and −1.28 GPa, which is a bulk modulus of 66.8 GPa. Each 1% of volume changes a by 0.24% and c by 0.51%.", "The integral of the spin density's size, which is 1.49 μB per atom, changes by −0.69% when squeezed and by +0.67% when stretched, so d ln m/d ln V is 0.34.", "The remaining notes are on the crystal's structure and ground state.", "In its magnetic order, a distortion strains the crystal by up to 0.2%, which is averaged out in the structure that is given."]}, "run_times": {"this_property": ["r²SCAN relaxation in a fixed cell, 6 runs (18 atoms, 288 k-points, spin-polarised): from 37 s (2 steps) to 85 s (4 steps) on 16 vCPUs (AMD EPYC), summing to 6.1 min."]}}